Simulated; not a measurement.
{"formula": "BiCu3O2(SeO3)2Cl", "space_group": "Pmmn", "property": "formation and cohesive energy", "units": {"formation energy": "eV per atom", "cohesive energy": "eV per atom"}, "notes": ["The measured volume is a single paper's, mostly at room temperature, and other papers' can differ from it by 1 or 2%.", "These energies are for 0 K, without zero-point motion, and without spin–orbit coupling unless their method names it.", "The starting structure is a measured one from the Crystallography Open Database, with 30 atoms in the primitive cell.", "The ground states with a U are in r²SCAN+U+rVV10 (U = 3 eV on Cu).", "Each ground state has the lowest of a few collinear magnetic orders, which needn't be the real crystal's.", "A method without structure_from relaxed the crystal itself. Its time sums all of its runs on this crystal, with any search of magnetic orders. A method with structure_from starts from that ground state, whose runs its time leaves out, and so does one with relaxed_again_from, which then relaxes the crystal by its own method. Runs on elements and free atoms, which many crystals share, are mostly left out too. Machines differ, so like runs' times can differ severalfold. K-points are counted before symmetry."], "calculated": {"the local density approximation": [{"method": "LDA", "program": "dft", "notes": ["Its PAW files were made for PBE, and in tests two programs' LDA formation energies typically differed by 0.01 eV per atom, and by 0.02 in oxides."], "values": {"formation energy": -1.007}, "volume_above_measured_percent": -4.7, "magnetic_order": "antiferromagnetic", "vCPU_hours": 7.3, "longest_run": "LDA relaxation (60 atoms, 24 k-points, spin-polarised, 10 steps): 4.8 min on 16 vCPUs (Intel Xeon)"}], "GGAs": [{"method": "BLYP", "program": "dft", "values": {"formation energy": -0.812}, "volume_above_measured_percent": 10.6, "magnetic_order": "antiferromagnetic", "vCPU_hours": 4.4, "longest_run": "BLYP relaxation (30 atoms, 80 k-points, spin-polarised, 9 steps): 4.2 min on 16 vCPUs (Intel Xeon)"}, {"method": "PBE", "program": "dft", "values": {"formation energy": -0.786}, "volume_above_measured_percent": 5.9, "magnetic_order": "antiferromagnetic", "vCPU_hours": 3.6, "longest_run": "PBE relaxation (30 atoms, 90 k-points, spin-polarised, 8 steps): 2.4 min on 16 vCPUs (Intel Xeon)"}, {"method": "PBEsol", "program": "dft", "values": {"formation energy": -0.829}, "volume_above_measured_percent": -0.2, "magnetic_order": "antiferromagnetic", "vCPU_hours": 5.3, "longest_run": "PBEsol single point with band energies (60 atoms, 48 k-points, bands at 63 k-points, spin-polarised): 3.4 min on 16 vCPUs (Intel Xeon)"}, {"method": "revPBE", "program": "dft", "values": {"formation energy": -0.67}, "volume_above_measured_percent": 12.4, "magnetic_order": "antiferromagnetic", "vCPU_hours": 5.7, "longest_run": "revPBE relaxation (30 atoms, 54 k-points, spin-polarised, 8 steps): 3.1 min on 16 vCPUs (Intel Xeon)"}, {"method": "RPBE", "program": "dft", "values": {"formation energy": -0.671}, "volume_above_measured_percent": 15.0, "magnetic_order": "antiferromagnetic", "vCPU_hours": 7.3, "longest_run": "RPBE relaxation (30 atoms, 54 k-points, spin-polarised, 8 steps): 3.5 min on 16 vCPUs (Intel Xeon)"}], "GGAs with dispersion forces": [{"method": "PBE+D3", "program": "dft", "values": {"formation energy": -0.79}, "volume_above_measured_percent": 1.2, "magnetic_order": "antiferromagnetic", "vCPU_hours": 5.0, "longest_run": "PBE+D3 single point with band energies (60 atoms, 48 k-points, bands at 64 k-points, spin-polarised): 3.8 min on 16 vCPUs (AMD EPYC)"}, {"method": "revPBE+D3", "program": "dft", "values": {"formation energy": -0.685}, "volume_above_measured_percent": 1.0, "magnetic_order": "antiferromagnetic", "vCPU_hours": 6.1, "longest_run": "revPBE+D3 single point with band energies (60 atoms, 48 k-points, bands at 28 k-points, spin-polarised): 4.1 min on 16 vCPUs (Intel Xeon)"}], "meta-GGAs": [{"method": "r²SCAN", "program": "dft", "values": {"formation energy": -0.934, "cohesive energy": 3.8}, "volume_above_measured_percent": 0.6, "magnetic_order": "ferromagnetic, undecided", "vCPU_hours": 2.7, "longest_run": "r²SCAN single point (30 atoms, 24 k-points, spin-polarised): 66 s on 4 vCPUs (Intel Xeon)"}, {"method": "r²SCAN+D3", "program": "dft", "values": {"formation energy": -0.94}, "volume_above_measured_percent": -1.1, "magnetic_order": "ferromagnetic, undecided", "vCPU_hours": 3.8, "longest_run": "r²SCAN+D3 relaxation (60 atoms, 48 k-points, spin-polarised, 2 steps): 5.2 min on 16 vCPUs (Intel Xeon)"}, {"method": "r²SCAN+D4", "program": "dft", "values": {"formation energy": -0.96}, "volume_above_measured_percent": -0.9, "magnetic_order": "ferromagnetic, undecided", "vCPU_hours": 2.8, "longest_run": "r²SCAN+D4 relaxation (30 atoms, 96 k-points, spin-polarised, 5 steps): 3.0 min on 16 vCPUs (Intel Xeon)"}, {"method": "r²SCAN+rVV10", "program": "dft", "values": {"formation energy": -0.975, "cohesive energy": 3.94}, "volume_above_measured_percent": -1.4, "magnetic_order": "ferromagnetic, undecided", "vCPU_hours": 2.3, "longest_run": "r²SCAN+rVV10 relaxation (30 atoms, 96 k-points, spin-polarised, 5 steps): 65 s on 16 vCPUs (Intel Xeon)"}, {"method": "r²SCAN+rVV10, corrected for spin–orbit coupling", "program": "dft", "structure_from": "r²SCAN+rVV10", "spin_orbit_shift_from": {"formation energy": "r²SCAN+rVV10+SOC"}, "values": {"formation energy": -0.941}, "vCPU_hours": 1.2, "longest_run": "r²SCAN+rVV10+SOC single point with band energies (30 atoms, 18 k-points, bands at 14 k-points): 4.5 min on 16 vCPUs (AMD EPYC)"}, {"method": "r²SCAN, corrected for spin–orbit coupling", "program": "dft", "structure_from": "r²SCAN", "spin_orbit_shift_from": {"formation energy": "r²SCAN+SOC"}, "values": {"formation energy": -0.9}, "vCPU_hours": 1.7, "longest_run": "r²SCAN+SOC single point with band energies (30 atoms, 18 k-points, bands at 14 k-points): 6.3 min on 16 vCPUs (Intel Xeon)"}], "functionals with a Hubbard U": [{"method": "r²SCAN+U+rVV10", "program": "dft", "is_fitted_to_such_measurements": true, "notes": ["The reference energies of O₂, F₂, Cl₂ and each metal with a U, and most values of U, were fitted to measured formation enthalpies, which may have included this crystal's."], "values": {"formation energy": -1.004}, "volume_above_measured_percent": -1.0, "magnetic_order": "ferromagnetic, undecided", "vCPU_hours": 3.9, "longest_run": "r²SCAN+U+rVV10 search for the lowest filling of the orbitals (30 atoms, 8 k-points, spin-polarised, light settings): 3.5 min on 4 vCPUs (Intel Xeon)"}, {"method": "r²SCAN+U+rVV10, corrected for spin–orbit coupling", "program": "dft", "structure_from": "r²SCAN+U+rVV10", "spin_orbit_shift_from": {"formation energy": "r²SCAN+U+rVV10+SOC"}, "is_fitted_to_such_measurements": true, "notes": ["The reference energies of O₂, F₂, Cl₂ and each metal with a U, and most values of U, were fitted to measured formation enthalpies, which may have included this crystal's."], "values": {"formation energy": -0.969}, "vCPU_hours": 2.0, "longest_run": "r²SCAN+U+rVV10+SOC single point with band energies (30 atoms, 18 k-points, bands at 17 k-points): 7.5 min on 16 vCPUs (Intel Xeon)"}], "hybrid functionals": [{"method": "B3LYP", "program": "dft", "values": {"formation energy": -0.909}, "volume_above_measured_percent": 6.1, "magnetic_order": "ferromagnetic, undecided", "vCPU_hours": 13, "longest_run": "B3LYP single point (60 atoms, 4 k-points, spin-polarised): 8.1 min on 32 vCPUs (Intel Xeon)"}, {"method": "HSE06", "program": "dft", "values": {"formation energy": -0.882}, "volume_above_measured_percent": 2.6, "magnetic_order": "ferromagnetic, undecided", "vCPU_hours": 13, "longest_run": "HSE06 single point (60 atoms, 4 k-points, spin-polarised): 7.7 min on 32 vCPUs (AMD EPYC)"}, {"method": "HSE06+D3", "program": "dft", "values": {"formation energy": -0.87}, "volume_above_measured_percent": -2.0, "magnetic_order": "ferromagnetic, undecided", "vCPU_hours": 13, "longest_run": "HSE06+D3 single point (60 atoms, 4 k-points, spin-polarised): 8.2 min on 32 vCPUs (Intel Xeon)"}, {"method": "HSEsol", "program": "dft", "values": {"formation energy": -0.923}, "volume_above_measured_percent": -1.7, "magnetic_order": "ferromagnetic, undecided", "vCPU_hours": 52, "longest_run": "HSEsol relaxation (60 atoms, 4 k-points, spin-polarised, 8 steps): 50 min on 32 vCPUs (Intel Xeon)"}, {"method": "PBE0", "program": "dft", "values": {"formation energy": -0.891}, "volume_above_measured_percent": 2.4, "magnetic_order": "ferromagnetic, undecided", "vCPU_hours": 12, "longest_run": "PBE0 single point (60 atoms, 4 k-points, spin-polarised): 7.0 min on 32 vCPUs (AMD EPYC)"}, {"method": "r²SCAN0", "program": "dft", "values": {"formation energy": -1.017}, "volume_above_measured_percent": -0.3, "magnetic_order": "ferromagnetic, undecided", "vCPU_hours": 18, "longest_run": "r²SCAN0 single point (60 atoms, 4 k-points, spin-polarised): 15 min on 32 vCPUs (Intel Xeon)"}, {"method": "r²SCANh", "program": "dft", "values": {"formation energy": -0.963}, "volume_above_measured_percent": 0.2, "magnetic_order": "ferromagnetic, undecided", "vCPU_hours": 16, "longest_run": "r²SCANh single point (60 atoms, 4 k-points, spin-polarised): 12 min on 32 vCPUs (AMD EPYC)"}, {"method": "HSE06, corrected for spin–orbit coupling", "program": "dft", "structure_from": "HSE06", "spin_orbit_shift_from": {"formation energy": "r²SCAN+SOC"}, "values": {"formation energy": -0.848}, "vCPU_hours": 1.8, "longest_run": "r²SCAN+SOC single point with band energies (30 atoms, 18 k-points, bands at 14 k-points): 6.8 min on 16 vCPUs (Intel Xeon)"}]}, "notes_on_the_results": {"notes_on_several_methods": [{"methods": ["LDA", "BLYP", "PBE", "PBEsol", "revPBE", "RPBE", "PBE+D3", "revPBE+D3"], "note": "Its relaxed structure has space group Pmn2_1."}, {"methods": ["r²SCAN", "r²SCAN+D3", "r²SCAN+D4", "r²SCAN+rVV10", "r²SCAN+rVV10, corrected for spin–orbit coupling", "r²SCAN, corrected for spin–orbit coupling"], "note": "r²SCAN binds monovalent Cu in oxides too weakly against divalent Cu and the metal."}]}}